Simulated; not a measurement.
{"material": "amorphous In₉₅Si₅ oxide", "nominal_atomic_percent": {"In": 37.62, "O": 60.4, "Si": 1.98}, "how_its_cells_were_made": "The learned potential PET-MAD-S 1.6 cooled 6 melts of about 101 atoms (starting temperature 3200 to 3300 K) at 70 to 210 K/ps, with its pressure corrected to DFT's, to 45% of their starting temperature, and then to 300 K in a few ps. VASP, in r²SCAN+rVV10 without spin, then relaxed each glass's atoms and volume at 0 K. Springs kept the hot anions from pairing. So fast a quench leaves more disorder than a real glass has, and the composition may really crystallise or unmix.", "cell": "Number 6 of 6. One cell's values scatter about the glass's.", "atoms_in_the_cell": {"In": 38, "O": 61, "Si": 2}, "structure": {"method": "A learned potential's quench, last relaxed in r²SCAN+rVV10 by our DFT code.", "cubic_cell_side_angstrom": 11.064, "positions_angstrom": {"In": [[3.03, 4.59, 10.11], [0.94, 8.05, 2.88], [1.4, 2.1, 7.33], [6.8, 3.87, 9.33], [9.51, 5.62, 3.53], [4.38, 4.38, 6.87], [9.15, 4.84, 6.53], [3.18, 5.65, 2.22], [3.76, 10.52, 2.16], [10.56, 7.94, 6.29], [8.97, 8.29, 1.76], [1.56, 10.6, 4.61], [8.06, 9.3, 4.68], [4.83, 2.17, 0.68], [10.0, 2.39, 4.43], [4.44, 1.58, 8.48], [7.2, 1.21, 6.71], [2.96, 7.88, 10.67], [5.54, 9.31, 8.64], [1.25, 4.63, 4.79], [10.2, 3.03, 9.56], [4.82, 10.24, 5.5], [1.86, 0.89, 10.47], [0.34, 5.86, 0.45], [7.09, 0.8, 2.98], [6.14, 5.88, 0.92], [10.17, 0.3, 1.87], [8.37, 3.52, 1.09], [4.16, 2.4, 4.35], [0.94, 5.74, 7.97], [2.93, 7.25, 5.75], [10.0, 11.01, 7.34], [10.74, 9.44, 10.46], [6.61, 4.96, 4.09], [8.44, 7.04, 9.2], [1.33, 2.67, 2.11], [7.62, 0.44, 10.16], [1.98, 9.65, 7.97]], "O": [[3.0, 1.17, 1.33], [0.21, 8.95, 4.6], [1.92, 7.16, 1.27], [4.14, 6.06, 0.23], [6.64, 9.46, 10.37], [3.07, 9.33, 6.02], [8.51, 10.27, 2.9], [9.91, 6.44, 7.85], [5.53, 2.14, 2.69], [4.38, 8.96, 0.73], [3.66, 0.4, 4.22], [6.85, 7.95, 1.35], [3.67, 8.54, 8.8], [6.13, 2.63, 7.74], [0.15, 3.26, 6.02], [8.51, 7.53, 3.69], [0.29, 1.63, 0.58], [1.39, 7.62, 7.13], [5.93, 10.53, 1.77], [6.61, 0.14, 4.91], [6.16, 8.52, 5.45], [5.37, 10.95, 7.4], [6.76, 7.72, 7.92], [0.93, 0.17, 6.46], [8.79, 1.95, 2.49], [4.81, 6.53, 6.4], [8.52, 4.02, 4.7], [1.11, 3.82, 8.79], [5.45, 3.73, 5.21], [9.01, 9.25, 6.46], [11.0, 1.32, 8.76], [2.16, 6.45, 3.96], [2.69, 3.6, 3.52], [1.65, 6.31, 9.84], [3.4, 2.44, 6.62], [5.16, 5.75, 2.83], [5.59, 0.95, 10.22], [7.25, 5.76, 10.18], [6.18, 3.73, 0.39], [10.86, 9.38, 1.61], [10.94, 9.41, 8.39], [1.95, 4.38, 0.96], [9.16, 10.64, 0.13], [2.54, 9.35, 3.21], [1.74, 9.78, 10.46], [10.96, 3.93, 3.21], [0.43, 1.07, 3.44], [8.09, 0.11, 8.22], [9.06, 1.15, 5.79], [7.32, 6.07, 5.91], [2.43, 5.21, 6.48], [8.28, 2.42, 10.4], [3.37, 2.52, 10.17], [2.63, 0.53, 8.55], [10.5, 6.7, 2.11], [8.7, 3.86, 8.23], [7.8, 5.12, 2.27], [9.64, 7.66, 10.76], [10.02, 4.39, 0.07], [10.61, 5.96, 5.35], [4.72, 4.58, 8.85]], "Si": [[6.29, 7.21, 6.42], [5.99, 9.2, 0.78]]}}, "density": {"method": "The volume that VASP's r²SCAN+rVV10 gave after the learned potential's quench.", "known_error": "It was 4% from the measured density (root mean square) in 45 oxide glasses and dense films.", "g_per_cm3": 6.62}, "thermal_conductivity": {"method": "Calculated by the harmonic theory of Allen and Feldman, in r²SCAN+rVV10 without spin, by our plane-wave PAW DFT code. That relaxed the cell's atoms again at its volume, to 0.003 eV/Å, and found its force constants by perturbation theory, at 500 eV and Γ. They were interpolated to 4×4×4 wavevectors, with the long-ranged forces of the Born charges. A mode's diffusivity sums its couplings to the others by the heat flux, and we gave that sum's delta function a Gaussian's standard deviation of 1 meV, which is four spacings of the lower half of the modes. The modes have Bose–Einstein statistics, and the structure is frozen at every temperature. Anharmonicity, the long free paths of sound waves, any electrons' heat and a film's interfaces are left out.", "known_error": "It usually reads low, and it failed its check on films. For about 55 bulk oxide glasses at room temperature, it gave a median 0.8 of the measured value, and 0.65 to 1.1 for eight in ten. About a quarter of those were measured as diffusivities, which we multiplied by our own heat capacities. For 19 oxide and nitride films the median was 0.8 too, but that range was 0.5 to 1.6, and it predicted the changes between one laboratory's films no better than assuming none. In–Zn and In–Ga–Zn oxides read 0.45 to 0.75, and no oxide of Hf or Zr could be checked. Other temperatures are nearly unchecked, and the cold values can be much lower still, as Si₃N₄'s was at 100 K.", "at_300_k_w_per_m_k": 0.735, "along_x_y_and_z_at_300_k_w_per_m_k": [0.736, 0.716, 0.754], "by_temperature_w_per_m_k": {"100 K": 0.428, "150 K": 0.554, "200 K": 0.639, "250 K": 0.696, "300 K": 0.735, "400 K": 0.782, "500 K": 0.807, "600 K": 0.821}}, "dielectric_response": {"method": "Perturbation theory in r²SCAN+rVV10 by our DFT code, on a shifted 2×2×2 mesh, with the ions' part from the harmonic modes at Γ. One soft mode can dominate that part in a cell.", "known_error": "These weren't themselves checked against measurements. In 356 oxide cells both constants were a median 2% above those of a method in VASP, whose static constant erred by about 25% against measured oxides. That one was 1.6 to 1.8 times too high for five of nine films with much La or Zr, and only 0.4 to 0.6 of the four highest measured constants, those of Nb₂O₅, SrTa₂O₆, LaLuO₃ and a bismuth borate.", "electronic_dielectric_constant": 4.35, "static_dielectric_constant": 14.7, "mean_born_charges_e": {"In": 3.23, "O": -2.12, "Si": 3.28}}, "notes_on_the_results": {"remarks": ["1 of the 6 melts showed Bragg peaks at first, and ended amorphous only when cooled again, faster."]}, "run_times": ["r²SCAN+rVV10 relaxation, perturbation theory with a field and Allen–Feldman sums in our DFT code (101 atoms): 761 s on 16 vCPUs (AMD EPYC)."]}